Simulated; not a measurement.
{"formula": "Hf2Co2In", "space_group": "P4/mbm", "property": "relaxed structure and formation energy", "method": {"name": "r²SCAN", "program": "dft", "known_error": "On magnetic metals in our tests, it missed measured formation enthalpies by 0.08 eV per atom and volumes by 2% on average. Its competing phases and elements may have used any of our builds. Put on one zero, their energies agreed within 0.13 meV per atom in nine of ten, but about one magnetic run in fifty ended in another state."}, "notes": ["A learned potential took the relaxation's first steps, and DFT finished it. No distortion of lower symmetry was looked for, except any that an order of spins or orbitals brings, so the crystal may be unstable against one.", "The values with spin–orbit coupling rest on a further run, with no atom moved and the spins started along c. All the others leave it out.", "The hull is built from a list of measured and predicted phases of these elements, in the same method. Most of those were relaxed by a learned potential and then loosely by DFT, which in a few left the potential's cell as it was.", "In our tests the cohesive energies of 22 transition metals missed by 0.4 eV per atom on average, and a compound carries its elements' errors in proportion.", "The states at the Fermi level are averaged over about 0.1 eV.", "The formation energy is relative to hcp Hf, ferromagnetic fcc Co (lower in r²SCAN than its usual form) and tetragonal In.", "Our list of phases has no other structure of this formula, so none was compared.", "r²SCAN puts the magnetic metals Cr, Fe and Co too low in energy beside many of their compounds, so one that has been made can seem unstable, most of all where that element is among its competing phases. In our tests, the formation energies of CoSb, Co₂P, Zr₂Co, HfCo₂, FeGe, FeSi and Cr₃Si lay about 0.1 to 0.2 eV per atom above measured ones, but those of Pt's alloys with Cr or Fe (CrPt₃, FePt, FePt₃ and Fe₃Pt) lay about as far below.", "r²SCAN can give a metal moments that are too large, or that the real one lacks, and can choose the wrong order."], "values": {"formation_energy_eV_per_atom": -0.328, "energy_above_hull_meV_per_atom": 37, "cohesive_energy_eV_per_atom": 5.24, "band_gap_eV": 0.0, "states_at_fermi_level_per_eV_per_atom": 0.66, "unenhanced_sommerfeld_coefficient_mJ_per_K2_per_mol_of_atoms": 1.55, "density_g_per_cm3": 11.53, "volume_Å3_per_atom": 16.99, "magnetic_order": "antiferromagnetic", "kind_of_order_is_decided_in_this_method": true, "net_moment_μB_per_formula_unit": 0.0, "formation_energy_with_spin_orbit_eV_per_atom": -0.334, "band_gap_with_spin_orbit_eV": 0.0, "states_at_fermi_level_with_spin_orbit_per_eV_per_atom": 0.66, "dimensions_of_bonding": 3, "is_polar": false, "nearest_neighbours_Å": {"Co–Co": 2.42, "Hf–Co": 2.68, "Co–In": 2.86}, "neighbours": {"Hf": "6 Co (4 at 2.68 and 2 at 2.70 Å), 4 In at 3.13 Å and 2 Hf at 3.30 Å", "Co": "1 Co at 2.42 Å, 6 Hf (4 at 2.68 and 2 at 2.70 Å) and 2 In at 2.86 Å", "In": "4 Co at 2.86 Å, 8 Hf at 3.13 Å and 2 In at 3.30 Å"}, "lowest_mixture_of_other_formulas": [{"formula": "HfCo", "space_group": "Pm-3m", "share_of_atoms": 0.457, "formation_energy_eV_per_atom": -0.412, "structure_is_from": "the Materials Project"}, {"formula": "Hf4Co2In5", "space_group": "P2/m", "share_of_atoms": 0.314, "formation_energy_eV_per_atom": -0.341, "structure_is_by_analogy": true}, {"formula": "Co2HfIn", "space_group": "Fm-3m", "share_of_atoms": 0.229, "formation_energy_eV_per_atom": -0.302, "structure_is_from": "the Materials Project"}], "energy_above_that_mixture_meV_per_atom": 37}, "structure": {"cell": {"a": 7.177, "c": 3.298}, "sites": [["Hf", "4g", 0.1699, 0.6699, 0], ["Co", "4h", 0.3809, 0.8809, 0.5], ["In", "2b", 0, 0, 0.5]], "relaxed_in": "r²SCAN", "before_relaxation": {"source": "a calculated one from the Open Quantum Materials Database", "space_group": "P4/mbm", "cell": {"a": 7.196, "c": 3.215}, "sites": [["Hf", "4g", 0.1628, 0.6628, 0], ["Co", "4h", 0.3699, 0.8699, 0.5], ["In", "2b", 0, 0, 0.5]]}}, "notes_on_the_results": {"notes": ["The relaxed crystal is itself among the listed phases, one built by analogy with a form of Hf₂Ni₂In."]}, "run_times": {"relaxation_and_ground_state": ["The learned potential PET-OMat, first guess at the structure, which DFT may not use (10 atoms): 7 s on 4 vCPUs (Intel Xeon).", "r²SCAN single point, 9 runs: from 7 s (10 atoms, 192 k-points, light settings) to 61 s (10 atoms, 192 k-points, spin-polarised, light settings) on 4 vCPUs, summing to 4.8 min.", "r²SCAN single point, 6 runs (spin-polarised): from 11 s to 30 s (both of those: 20 atoms, 96 k-points, light settings) on 16 vCPUs, summing to 2.0 min.", "r²SCAN relaxation, 3 runs (10 atoms, spin-polarised): from 23 s (216 k-points, 4 steps) to 40 s (224 k-points, 9 steps) on 16 vCPUs, summing to 92 s.", "r²SCAN single point with band energies (10 atoms, 500 k-points, bands at 216 k-points, spin-polarised): 42 s on 16 vCPUs (Intel Xeon).", "r²SCAN single point with density of states (10 atoms, 108 k-points, 864-point k-mesh for the density of states, spin-polarised): 25 s on 16 vCPUs (Intel Xeon).", "r²SCAN+SOC single point with density of states (10 atoms, 108 k-points, 864-point k-mesh for the density of states): 47 s on 16 vCPUs (Intel Xeon).", "Together these used 1.8 vCPU-hours."]}}